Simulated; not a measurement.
{"formula": "CePuH4", "space_group": "P4/mmm", "property": "electric field gradients and quadrupole couplings", "method": {"name": "r²SCAN", "program": "dft", "known_error": "These runs use the DFT code's usual PAW data, as the ground state did."}, "notes": ["The gradients are for atoms at rest. Vzz is the tensor's principal value of largest size. A coupling is the size of eQVzz/h, for the isotope's tabulated quadrupole moment Q (Stone, IAEA, INDC(NDS)-0833, 2021).", "Spin–orbit coupling is left out, which can move the gradients at and beside Ce and Pu. In our tests it moved some heavy elements' by next to nothing, and Bi's in Bi₂Se₃ by over half.", "Our tests had no ²H.", "The remaining notes are on the crystal's structure and ground state.", "r²SCAN leaves the 4f electron of trivalent Ce at the Fermi level, which can make an insulator a metal. A partly filled 4f shell has several states in r²SCAN, and a calculation can end in one that is up to 0.1 eV per atom above the lowest.", "A partly filled 5f shell has several states in r²SCAN, and a calculation can end in one that is up to 0.1 eV per atom above the lowest, with another gap and another ranking of the magnetic orders. In our tests, r²SCAN's volumes for metals with moments on plutonium ran from 6% too small to 10% too large.", "The ground state's moments on plutonium are the spins alone, without the orbital moments that spin–orbit coupling brings. The real moments on plutonium, and their order, may be quite different, and in many such metals they vanish.", "Spin–orbit coupling, which is left out, splits the 5f bands of plutonium, and DFT can miss strong correlation in them, so the real states at the Fermi level may be quite different.", "r²SCAN can give a metal moments that are too large, or that the real one lacks, and can choose the wrong order."], "caution": "The crystal's structure or ground state is in some doubt; see the notes after the results.", "values": {"sites": {"Ce": {"Vzz_1e21_V_per_m2": null}, "Pu": {"Vzz_1e21_V_per_m2": null}, "H": {"Vzz_1e21_V_per_m2": 0.06, "asymmetry": 0.71, "isotope": "2H", "quadrupole_coupling_size_MHz": 0.0044, "highest_NQR_line_MHz": 0.0041}}}, "structure": {"cell": {"a": 3.845, "c": 5.435}, "sites": [["Ce", "1a", 0, 0, 0], ["Pu", "1d", 0.5, 0.5, 0.5], ["H", "4i", 0, 0.5, 0.2591]], "relaxed_in": "r²SCAN", "starting_structure": "a calculated one from the Alexandria database"}, "ground_state": {"method": "r²SCAN", "program": "dft", "energy_above_hull_meV_per_atom": 3, "magnetic_order": "antiferromagnetic"}, "notes_on_the_results": {"notes": ["In 10²¹ V/m², Vzz comes out as −3.4 (asymmetry 0.79) at Ce and −4.07 (asymmetry 0.43) at Pu. That isn't given as a value, since the f shell may be partly filled, and this calculation can't be relied on for which of its orbitals are filled.", "The gradients are those of the magnetic state, whose order, uneven filling of the orbitals or slight distortion can give a site a gradient or an asymmetry that the structure's symmetry forbids. Where it makes a site's atoms differ, the largest is given. Vzz runs from −0.032 to +0.063 at H, from −3.40 to −3.05 at Ce and from −4.07 to −3.42 at Pu. An NQR line leaves out the hyperfine field of that order, which would split it.", "The remaining notes are on the crystal's structure and ground state.", "In its magnetic order, a distortion strains the crystal by up to 0.8% and shifts atoms by up to 0.03 Å, which is averaged out in the structure that is given.", "The ground state's bands, in r²SCAN, touch or overlap only slightly, and that functional can close a real gap."]}, "run_times": {"this_property": ["r²SCAN single point with electric field gradients (12 atoms, 1,170 k-points, spin-polarised): 73 s on 16 vCPUs (Intel Xeon).", "r²SCAN single point with electric field gradients on a coarser k-mesh as a check (12 atoms, 560 k-points, spin-polarised): 3.2 min on 4 vCPUs (Intel Xeon).", "Together these used 32 vCPU-minutes."]}}